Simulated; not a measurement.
{"formula": "Ag3Al4", "space_group": "Imm2", "property": "plasma frequency and Fermi velocity", "method": {"name": "r²SCAN", "program": "The DFT code and BoltzTraP2 26.3.1", "known_error": "In our tests on 28 metals, its plasma frequencies missed the measured ones by 13% in the median and were mostly too high, most of all in the magnets Fe and FeSn, at 1.7 and 2.6 times the measured."}, "notes": ["BoltzTraP2 interpolated the bands from 5830 irreducible k-points. The sums over the Fermi surface are at 300 K, without spin–orbit coupling. The plasma frequency is Drude's, unscreened. All electrons are taken to have one mean free path λ, which isn't calculated. Correlations that make electrons heavier are left out."], "caution": "The crystal's structure or ground state is in some doubt; see the notes after the results.", "structure": {"cell": {"a": 2.948, "b": 3.931, "c": 19.802}, "sites": [["Ag", "2a", 0, 0, 0], ["Ag", "2a", 0, 0, 0.1442], ["Ag", "2a", 0, 0, 0.4216], ["Al", "2a", 0, 0, 0.2838], ["Al", "2a", 0, 0, 0.5671], ["Al", "2a", 0, 0, 0.7141], ["Al", "2a", 0, 0, 0.8551]], "relaxed_in": "r²SCAN", "starting_structure": "a calculated one from the Alexandria database"}, "values": {"plasma_frequency_eV": 7.6, "rms_fermi_velocity_1e5_m_per_s": 10.3, "resistivity_times_mean_free_path_1e-16_ohm_m2": 9.34, "lowest_plasma_frequency_eV": 7.22, "highest_plasma_frequency_eV": 8.19, "resistivity_times_mean_free_path_along_best_axis_1e-16_ohm_m2": 8.39, "resistivity_times_mean_free_path_along_worst_axis_1e-16_ohm_m2": 9.96}, "ground_state": {"method": "r²SCAN", "program": "dft", "energy_above_hull_meV_per_atom": 46, "magnetic_order": "none"}, "notes_on_the_results": {"notes": ["The plasma frequency is 8.19 eV along b, 7.36 along a and 7.22 along c, with a root mean square of 7.60. On their own k-mesh, these sums have 0.34 states per eV and atom at the Fermi level.", "The resistivity times λ is 8.39 × 10⁻¹⁶ Ω m² along b, 9.85 along c and 9.96 along a, with a harmonic mean of 9.34.", "The remaining notes are on the crystal's structure and ground state.", "Another structure of this formula, one from Alexandria in space group R-3m, lies 31 meV per atom below the crystal."]}, "run_times": {"this_property": ["r²SCAN single point with band energies (7 atoms, 392 k-points, bands at 130 k-points): 30 s on 4 vCPUs (Intel Xeon).", "r²SCAN single point with band energies, 12 runs (7 atoms, 392 k-points): from 13 s (bands at 346 k-points) to 36 s (bands at 818 k-points) on 16 vCPUs (Intel Xeon), summing to 5.1 min.", "BoltzTraP2, band interpolation and Boltzmann transport, 4 runs (7 atoms): from 8 s (5 bands, 130 irreducible k-points) to 33 s (6 bands, 2,452 irreducible k-points) on 4 vCPUs (AMD EPYC), summing to 63 s.", "BoltzTraP2, band interpolation and Boltzmann transport (7 atoms, 6 bands, 5,830 irreducible k-points): 1.7 min on 32 vCPUs (Intel Xeon).", "Together these used 2.4 vCPU-hours."]}}